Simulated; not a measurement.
{"formula": "SiO2", "space_group": "P4_12_12", "property": "Raman spectrum", "method": {"name": "harmonic modes at Γ, from force constants, Born charges and Raman tensors by perturbation theory in r²SCAN, with Placzek's formula for a powder's areas at 532 nm and 300 K, off resonance", "program": "The DFT code, with our own scripts for the modes, their symmetries and their areas", "known_error": "In our tests on 40 insulators, half of 110 measured Raman lines were met within 1.4%, and nine in ten within 7%; the line of largest area was the one that is measured strongest in 8 of 10 crystals (whose spectra we took from memory), and no efficiency was set against a measured one."}, "notes": ["Strongest means of largest area. Widths aren't calculated, and a narrow line may stand taller.", "Only a few kinds of bond are examined in naming a mode's motion, so it may also stretch others.", "The remaining notes are on the crystal's structure and ground state.", "A real form can lie above another if it is made at high pressure or temperature. DFT can also misrank two forms, as r²SCAN puts rutile above anatase, and hcp Co above bcc.", "The gap in r²SCAN is typically 20 to 30% too narrow, by our tests."], "caution": "Some of these results are doubtful; see the notes after them.", "structure": {"cell": {"a": 4.982, "c": 6.921}, "sites": [["Si", "4a", 0.1979, 0.1979, 0], ["O", "8b", 0.1086, 0.7617, 0.4311]], "relaxed_in": "r²SCAN", "starting_structure": "a calculated one from the Materials Project"}, "values": {"lines_allowed_by_symmetry": 21, "strongest_line_cm-1": 420, "strongest_line_percent_of_area": 43, "strongest_line_efficiency_1e-9_per_cm_per_sr": 28, "total_efficiency_1e-9_per_cm_per_sr": 64, "lines": [{"frequency_cm-1": 49, "symmetry": "B1", "area_percent_of_strongest": null, "kinetic_energy_and_motion": "O 98%"}, {"frequency_cm-1": 120, "symmetry": "B1", "area_percent_of_strongest": 18, "kinetic_energy_and_motion": "O 66%, Si 34%"}, {"frequency_cm-1": 152, "symmetry": "E", "area_percent_of_strongest": "<1", "kinetic_energy_and_motion": "O 87%"}, {"frequency_cm-1": 229, "symmetry": "A1", "area_percent_of_strongest": 95, "kinetic_energy_and_motion": "Si 51%, O 49%"}, {"frequency_cm-1": 273, "symmetry": "E", "area_percent_of_strongest": 4, "kinetic_energy_and_motion": "O 100%"}, {"frequency_cm-1": 283, "symmetry": "B2", "area_percent_of_strongest": 2, "kinetic_energy_and_motion": "O 91%"}, {"frequency_cm-1": 366, "symmetry": "A1", "area_percent_of_strongest": 1, "kinetic_energy_and_motion": "O 98%"}, {"frequency_cm-1": 378, "symmetry": "B1", "area_percent_of_strongest": "<1", "kinetic_energy_and_motion": "Si 52%, O 48%"}, {"frequency_cm-1": 382, "symmetry": "E", "area_percent_of_strongest": "<1", "kinetic_energy_and_motion": "O 78%, Si 22%"}, {"frequency_cm-1": 420, "symmetry": "A1", "area_percent_of_strongest": 100, "kinetic_energy_and_motion": "O 76%, Si 24%"}, {"frequency_cm-1": 445, "symmetry": "B2", "area_percent_of_strongest": "<1", "kinetic_energy_and_motion": "O 95%"}, {"frequency_cm-1": 470, "symmetry": "E", "area_percent_of_strongest": "<1", "kinetic_energy_and_motion": "O 71%, Si 29%"}, {"frequency_cm-1": 617, "symmetry": "E", "area_percent_of_strongest": "<1", "kinetic_energy_and_motion": "Si 62%, O 38%"}, {"frequency_cm-1": 782, "symmetry": "B1", "area_percent_of_strongest": 4, "kinetic_energy_and_motion": "Si 89%; stretches Si–O"}, {"frequency_cm-1": 786, "symmetry": "B2", "area_percent_of_strongest": "<1", "kinetic_energy_and_motion": "Si 85%"}, {"frequency_cm-1": 793, "symmetry": "E", "area_percent_of_strongest": 2, "kinetic_energy_and_motion": "Si 82%, O 18%; stretches Si–O"}, {"frequency_cm-1": 1081, "symmetry": "A1", "area_percent_of_strongest": 3, "kinetic_energy_and_motion": "O 77%, Si 23%; stretches Si–O"}, {"frequency_cm-1": 1084, "symmetry": "E", "area_percent_of_strongest": "<1", "kinetic_energy_and_motion": "O 77%, Si 23%; stretches Si–O"}, {"frequency_cm-1": 1085, "symmetry": "B1", "area_percent_of_strongest": "<1", "kinetic_energy_and_motion": "O 77%, Si 23%; stretches Si–O"}, {"frequency_cm-1": 1134, "symmetry": "B2", "area_percent_of_strongest": "<1", "kinetic_energy_and_motion": "O 100%; stretches Si–O"}, {"frequency_cm-1": 1199, "symmetry": "E", "area_percent_of_strongest": 1, "kinetic_energy_and_motion": "O 78%, Si 22%; stretches Si–O"}], "optical_modes_by_where_symmetry_allows_them": {"Raman": "4A1 + 5B1 + 4B2", "infrared": "4A2", "Raman and infrared": "8E"}, "mean_electronic_permittivity": 2.2}, "measured": ["The measured highest infrared-active phonon that isn't an LO mode is 1196 cm⁻¹, by infrared spectroscopy, on a powder (quoted by Coh and Vanderbilt, arXiv:0806.3737, 2008).", "A measured frequency includes anharmonicity, which a harmonic one leaves out, and a mode that the measurement doesn't see can lie higher.", "Measured: electronic permittivity 2.2 (along c).", "Measured: electronic permittivity 2.202 (along c).", "Measured: electronic permittivity 2.21 (in the basal plane)."], "ground_state": {"method": "r²SCAN", "program": "dft", "energy_above_hull_meV_per_atom": 7, "magnetic_order": "none"}, "notes_on_the_results": {"notes": ["Its lines under 50 cm⁻¹ aren't counted among the strongest, in the shares or in the efficiencies. They lie close to the laser's own line, and their areas go nearly as the inverse square of an unsure frequency. As calculated, and in percent of the strongest line above 50 cm⁻¹, the area is under 1 at 49 cm⁻¹.", "This crystal's measured lines, matched by symmetry and order, are as quoted by Coh and Vanderbilt (arXiv:0806.3737).", "The line at 229 cm⁻¹ is 95% as strong as the strongest, so a small error could make them change places.", "In the vibration at 420 cm⁻¹, with the largest move of an atom taken as 0.1 Å, the first-order changes of length include +0.02 to +0.04 Å for Si–O (1.61 Å long).", "Polar modes are given at their transverse frequencies, with only the Raman area that is scattered within about 15 cm⁻¹ of those. Their longitudinal and oblique waves scatter at other frequencies, up to 1246 cm⁻¹, and are left out of the lines, the total and the shares.", "A separate calculation of its harmonic spectrum, by frozen waves, found no imaginary mode at its own wavevectors.", "The remaining notes are on the crystal's structure and ground state.", "The crystal's relaxation began in space group P2_12_12_1 with 24 atoms in the primitive cell, and ended within 0.03 Å of the higher symmetry of space group P4_12_12.", "The crystal lies 7 meV per atom above another structure of this formula, a measured one (COD 9005017) in space group P3_221."]}, "run_times": {"this_property": ["r²SCAN DFPT Γ-point phonons, permittivity and Born charges with their ground state (12 atoms, 64 k-points, further k-points of its own for the field's response): 20 s on 16 vCPUs (AMD EPYC).", "r²SCAN DFPT Raman tensors and χ⁽²⁾ with their ground state (12 atoms, 48 k-points, further k-points of its own for the field's response): 17 s on 16 vCPUs (AMD EPYC).", "Together these used 9.9 vCPU-minutes."]}}